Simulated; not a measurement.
{"formula": "Mg4In5Bi2", "space_group": "P-1", "property": "orbital make-up of the electronic states", "method": {"name": "r²SCAN, with Löwdin's projections of the states", "program": "our DFT code", "known_error": "In our tests on 61 crystals, our DFT code and VASP agreed within 0.05 eV on a centre and 1 point on a share nine times in ten, but another choice of orbitals often changes a share by 10 to 60% of itself, and typically moves a centre by 0.1 eV, or by 0.3 for an early metal's d and 0.7 for a metal's p."}, "notes": ["Our DFT code projects the states on free atoms' orbitals, made orthogonal by Löwdin's method, and our own script averages over energy, so counts and shares are approximate.", "A shell's centre is the mean energy of the middle 80% of its filled states, over all its element's atoms, and its marks are the means around their 10% and 90% points. Its count includes its share of the bonds, so a formally empty shell has one too.", "Energies are from the Fermi level, and states are counted down to −17 eV. A shell may have gaps between its marks, so its centre is a mean and needn't be a level. Weight in a distant band can pull a mark far out, and the centre too.", "Densities of states are of both spins, and are converged to about 5%, except beside narrow peaks and in dips. Those at the Fermi level are averaged over about 0.1 eV, so beside a steep edge they take in its tail.", "The rest of the states lies in shells that aren't named, such as most elements' outer s, or in no orbital, as between the atoms. Most metals' empty p shells aren't projected on, so their neighbours' counts and shares take in part of that weight.", "These states are calculated without spin–orbit coupling, which would split Bi 6p and In 5p."], "caution": "The crystal's structure or ground state is in some doubt; see the notes after the results.", "structure": {"cell": {"a": 5.939, "b": 6.13, "c": 8.333, "alpha": 102.9, "beta": 83.6, "gamma": 104.85}, "sites": [["Mg", "2i", 0.0384, 0.8265, 0.6283], ["Mg", "2i", 0.4934, 0.9149, 0.1663], ["In", "1a", 0, 0, 0], ["In", "2i", 0.4503, 0.2361, 0.5073], ["In", "2i", 0.4591, 0.4003, 0.1678], ["Bi", "2i", 0.0054, 0.6361, 0.2589]], "relaxed_in": "r²SCAN", "starting_structure": "a calculated one from the Alexandria database"}, "values": {"filled_shells": {"In 5s": {"electrons_per_atom": 1.4, "centre_eV": -5.17, "lower_mark_eV": -7.9, "upper_mark_eV": -1.3}, "In 5p": {"electrons_per_atom": 2.3, "centre_eV": -3.12, "lower_mark_eV": null, "upper_mark_eV": -0.6}, "Bi 6s": {"electrons_per_atom": 1.9, "centre_eV": -10.86, "lower_mark_eV": -11.6, "upper_mark_eV": -5.0}, "Bi 6p": {"electrons_per_atom": 3.6, "centre_eV": -2.56, "lower_mark_eV": -5.7, "upper_mark_eV": -0.7}}, "states_at_the_fermi_level_per_eV_per_atom": 0.38, "mean_states_per_eV_per_atom_in_ranges_from_the_fermi_level": {"−1.5 to 0 eV": 0.4, "−0.3 to 0 eV": 0.38, "0 to 0.3 eV": 0.39, "0 to 1.5 eV": 0.43}, "shares_at_the_fermi_level_percent": {"In 5p": 49, "Bi 6p": 21, "In 5s": 12, "Bi 6s": 2, "the rest": 16}, "states_at_the_fermi_level_per_eV_per_atom_of_its_element": {"In 5s": 0.1, "In 5p": 0.41, "Bi 6s": 0.033, "Bi 6p": 0.45}}, "ground_state": {"method": "r²SCAN", "program": "our DFT code", "energy_above_hull_meV_per_atom": 120, "magnetic_order": "none"}, "notes_on_the_results": {"notes": ["Part of In 5p lies far down, among the s bands, which pull its lower mark down to −7.8 eV, so that isn't given as a value.", "Within 1.5 eV of the Fermi level the density of states, per eV and atom and averaged over about 0.1 eV, is highest (0.48) at +1.15 eV. Within 1.5 eV of the Fermi level it is lowest (0.34) at −0.30 eV.", "The remaining notes are on the crystal's structure and ground state.", "The crystal's relaxation moved far from the starting structure."]}, "run_times": {"this_property": ["Our DFT code, r²SCAN single point with density of states (11 atoms, 180 k-points, 1,152-point k-mesh for the density of states): 79 s on 16 vCPUs (AMD EPYC)."]}}